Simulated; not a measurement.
{"material": "amorphous W₄₀Ni₃₀P₂₀B₁₀", "nominal_atomic_percent": {"B": 10.0, "Ni": 30.0, "P": 20.0, "W": 40.0}, "how_its_cells_were_made": "The learned potential PET-MAD-S 1.6 cooled 6 melts of about 100 atoms (starting temperature 4200 to 4500 K) at 110 to 120 K/ps, with its pressure corrected to DFT's, to 45% of their starting temperature, and then to 300 K in a few ps. VASP, in r²SCAN at one k-point, without spin, then relaxed each glass's atoms and volume at 0 K. So fast a quench leaves more disorder than a real glass has, and the composition may really crystallise or unmix.", "cell": "Number 5 of 6. One cell's values scatter about the glass's.", "atoms_in_the_cell": {"B": 10, "Ni": 30, "P": 20, "W": 40}, "structure": {"method": "A learned potential's quench, relaxed in r²SCAN by VASP.", "cubic_cell_side_angstrom": 10.892, "positions_angstrom": {"B": [[2.42, 0.43, 5.9], [9.63, 4.5, 3.83], [9.88, 1.31, 4.06], [4.66, 2.33, 3.67], [4.35, 5.79, 5.0], [7.24, 4.35, 1.71], [10.2, 2.75, 0.89], [1.96, 3.67, 4.84], [10.14, 4.27, 7.06], [5.97, 8.51, 2.33]], "Ni": [[1.15, 4.29, 7.61], [2.41, 5.32, 5.99], [4.62, 0.12, 1.54], [1.55, 9.58, 6.92], [10.52, 2.3, 7.46], [5.77, 7.72, 6.8], [6.54, 2.87, 4.28], [1.28, 6.99, 9.31], [10.06, 10.69, 7.32], [1.62, 9.88, 9.56], [5.61, 1.6, 8.23], [1.26, 2.73, 0.43], [8.38, 8.93, 7.34], [0.8, 7.62, 0.76], [7.7, 4.96, 3.72], [5.75, 0.61, 3.62], [7.74, 1.03, 7.04], [3.89, 1.37, 10.17], [0.23, 4.58, 5.19], [7.68, 6.54, 7.71], [2.27, 2.34, 6.61], [8.48, 10.32, 9.48], [10.23, 6.11, 8.0], [9.03, 5.55, 5.8], [0.66, 2.26, 4.7], [3.4, 5.83, 9.98], [0.35, 3.75, 2.72], [10.24, 8.57, 9.11], [3.52, 3.54, 0.14], [4.39, 5.83, 7.26]], "P": [[0.09, 9.8, 0.2], [3.46, 5.27, 1.37], [0.47, 6.5, 2.63], [6.41, 2.73, 6.47], [5.53, 2.84, 10.07], [10.48, 6.21, 10.37], [10.49, 8.51, 6.91], [1.99, 9.15, 3.82], [2.72, 7.97, 10.55], [2.64, 1.13, 1.07], [1.61, 6.8, 7.23], [4.53, 9.52, 6.29], [8.92, 0.17, 5.38], [8.58, 1.58, 8.95], [7.08, 0.66, 2.04], [7.84, 7.54, 5.66], [7.95, 8.12, 9.34], [1.98, 4.03, 9.57], [6.08, 5.12, 8.5], [1.08, 0.73, 7.97]], "W": [[3.93, 3.55, 8.27], [10.38, 3.91, 9.66], [3.29, 7.68, 5.4], [5.24, 4.83, 3.08], [3.46, 8.19, 8.17], [9.46, 5.11, 1.6], [8.07, 3.05, 10.8], [4.42, 7.48, 1.28], [4.3, 9.82, 10.22], [6.43, 5.11, 5.85], [10.62, 1.09, 9.98], [10.67, 9.13, 2.69], [2.49, 5.49, 3.56], [4.7, 1.0, 5.83], [9.09, 0.15, 1.08], [9.12, 8.05, 0.66], [5.75, 2.59, 1.67], [5.91, 7.24, 4.18], [6.72, 9.1, 0.37], [9.15, 7.06, 3.61], [2.34, 9.68, 1.47], [6.82, 9.84, 5.48], [8.17, 3.85, 7.87], [8.08, 5.66, 10.09], [2.82, 3.12, 2.59], [2.9, 0.77, 3.74], [4.44, 9.41, 3.67], [8.98, 2.95, 5.29], [0.44, 10.66, 4.88], [0.37, 1.07, 2.33], [6.51, 0.71, 10.53], [5.67, 5.01, 0.16], [7.11, 6.63, 1.76], [4.15, 3.61, 5.42], [0.61, 7.42, 5.02], [5.63, 7.32, 9.5], [6.07, 9.91, 8.28], [3.41, 0.14, 7.98], [8.66, 2.66, 2.64], [7.78, 9.35, 3.04]]}}, "density": {"method": "The volume that VASP's r²SCAN gave after the learned potential's quench.", "known_error": "Against 31 measured amorphous metals it was 3% high on average, and its root-mean-square error in a change was 9%.", "g_per_cm3": 12.6}, "resistivity": {"method": "Calculated by the Kubo–Greenwood formula, in r²SCAN without spin, by our plane-wave PAW DFT code, at 500 eV on a shifted 3×3×3 mesh. The formula's delta function is broadened to a half-width of 0.1 eV at 1/e of its height. The conductivity is averaged over the axes. The structure is VASP's relaxed one, with no thermal motion, so the temperature enters only by the Fermi function. Spin–orbit coupling, localisation beyond the cell, and a real sample's impurities, voids and surfaces are left out.", "known_error": "It narrowly missed our bar on 93 measured amorphous metals with under 40% of Mn, Fe and Co. It was about 10% low on average, and the root-mean-square error of the logarithm was 26% (32% among films), against 53% for one constant. By a split made afterwards, the 71 that are based on transition metals give 21% against 28%, with 83% of clearly different pairs in the right order, where our bar is 85%. All ten that measure over 300 µΩ cm came out at 0.4 to 0.7 of that. Only one of the 93 held nitrogen, and none was a boride or phosphide of an early transition metal.", "cautions": ["Some of these results are doubtful; see the notes after them."], "at_300_k_microohm_cm": 189.0, "at_other_broadenings_microohm_cm": {"0.05 eV": 187.0, "0.2 eV": 185.0, "0.4 eV": 174.0}, "notes_on_the_results": {"cautions": ["In this cell, the program found no broadening at which the conductivity is level at 300 K.", "Among the checked alloys that were calculated at 100 to 200 µΩ cm, one constant did as well as this method (22%), so a small difference from another such alloy may not be real."]}}, "density_of_states": {"method": "Our sums over the same levels, in r²SCAN without spin, by our plane-wave PAW DFT code, each broadened by exp(−x²/s²) with s = 0.15 eV, and counting both spins.", "known_error": "It wasn't checked against measurements. A measured Sommerfeld coefficient is larger than the bare one, by the electrons' coupling to vibrations and spins.", "at_the_fermi_level_per_ev_and_atom": 0.52}, "run_times": ["r²SCAN ground state and Kubo–Greenwood sums in our DFT code (100 atoms): 176 s on 16 vCPUs (AMD EPYC)."]}